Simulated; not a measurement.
{"material": "ZrO2 with La on 3.12% of the cation sites and Nb on 3.12% of the cation sites, stress-free", "series": ["Fluorite oxides with 1 La on cation sites and 1 Nb on cation sites, in a cell of 32 formula units, stress-free: the host changes", "ZrO2 with 1 X on cation sites and 1 Nb on cation sites, in a cell of 32 formula units, stress-free: the element X changes", "ZrO2 with 1 La on cation sites and 1 X on cation sites, in a cell of 32 formula units, stress-free: the element X changes", "ZrO2 with n La on cation sites and n Nb on cation sites, in a cell of 32 formula units, stress-free: the number n changes"], "method": "Plane-wave PAW DFT in our DFT code, with static nuclei, in a neutral periodic cell of 32 formula units, Zr30LaNbO64. Structures were searched with the learned potential PET-MAD, which also proposed the steps, and relaxed on r²SCAN+rVV10's forces at the k-point (¼, ¼, ¼). Values in r²SCAN, PBEsol and LDA are each relaxed again in that functional, on its own lattice, and HSE06's are single points on the r²SCAN+rVV10 structures. Energies, gaps and charges are taken on four k-points that include Γ, after a search for lower electronic states, which also tries spin in the main method, and in the others if the gap is narrow. A gap is between the last filled and the first empty level there, a defect's included. The smooth cutoff is centred at 570 eV, or 510 eV in HSE06. The cell's edges are free and its angles held, but for the monoclinic phase's own. The polar phase's long axis is a, its polar and spacer layers alternate along b, and its polar axis is c. Space groups are those of the pure oxides. Each phase was tested for a plateau by relaxing its atoms further, towards 0.001 eV/Å, and then its cell if they moved, and any fall of over 0.5 meV per formula unit was kept. The cations are in one fixed quasi-random arrangement. Coordinations are Hoppe's effective ones, with their weighted bond lengths. The search for the tetragonal phase leans against forms in which Hf and Zr lose their eighth bond, and of two searches for a sevenfold phase, one that keeps it whole is preferred to one that half collapses. Two cells' levels are lined up by the mean electrostatic potential at their O atoms. There is no vibrational, surface or interface energy.", "known_errors": ["The checks against measurements give mean differences, for r²SCAN+rVV10 unless another method is named. Our marks were set beforehand. A value's is in brackets, and changes between compositions or stresses have to be within 50% of their size, with 80% going the right way.", "The polar phase's lattice constants, against measured ones of HfO2 with Ce, Y or Zr and of ZrO2: 0.6% off on 16 values (mark 1%). This met our marks.", "The HSE06 gap, against a film of Hf0.5Zr0.5O2: 6% too high on 1 value (mark 10%). This met our marks.", "The tetragonal phase's energy over the monoclinic's at 0 K, against the heats of that change in hot HfO2 and ZrO2: 28% too high on 2 values (mark 30%); the change is 98% off. This missed our marks.", "Whether the dopants with which one lab found a high remanent polarisation (Y, La, Sr, Ba, Nd, Sm and Er) favour polar over monoclinic HfO2, at 6.25%, more than those with a low one (Al, Ga, In, Mg, Co and Ni): 42 of 42 pairs go the right way. This met our marks. The order within either group wasn't tested.", "Which way HfO2's phases move with more Y, Sr, Ba, Mg or Ce, against experiment: 5 of 6 go the right way. This met our marks. The wrong one is Mg's.", "Other dopants weren't checked, nor the effects of vacancies or strain.", "VASP's r²SCAN+rVV10 differs by 6% on 23 energies (of 36 meV per formula unit on average).", "In undoped crystals, on 33 energies (of 47 meV per formula unit on average), the differences from the RPA are 6% for r²SCAN+rVV10, 33% for r²SCAN, 13% for PBEsol, 35% for LDA and 50% for HSE06.", "A doped cell's stress-free phases are searched twice, the second time harder. So a lower form may remain.", "Another quasi-random arrangement of the dopants changed 84 energies between phases by 24% on average, and 28 meV per formula unit at most."], "energy_over_the_polar_phase_meV_per_formula_unit": {"monoclinic (P2₁/c)": {"r²SCAN+rVV10": -25.3, "r²SCAN": -40.2, "PBEsol": -43.4, "LDA": -30.8, "HSE06": -50.6, "methods_agree_on_the_sign": "yes"}, "antipolar orthorhombic (Pbca)": {"r²SCAN+rVV10": -14.4, "r²SCAN": -9.8, "PBEsol": -11.5, "LDA": -14.2, "HSE06": -6.8, "methods_agree_on_the_sign": "yes"}, "tetragonal (P4₂/nmc)": {"r²SCAN+rVV10": 19.0, "r²SCAN": 21.9, "PBEsol": 18.7, "LDA": 4.6, "HSE06": 23.3, "methods_agree_on_the_sign": "yes"}}, "lowest_of_these": {"r²SCAN+rVV10": "monoclinic", "r²SCAN": "monoclinic", "PBEsol": "monoclinic", "LDA": "monoclinic", "HSE06": "monoclinic"}, "r²SCAN+rVV10_over_the_polar_phase_in_two_other_quasi_random_arrangements_searched_once_meV_per_formula_unit": [{"monoclinic": -26.6, "antipolar": -14.3, "tetragonal": 12.0}, {"monoclinic": -27.9, "antipolar": -12.9, "tetragonal": 18.6}], "changes": {"from": "ZrO2, stress-free", "the monoclinic (P2₁/c) phase's energy over the polar phase's, in meV per formula unit": {"r²SCAN+rVV10": 8.9, "r²SCAN": 10.2, "PBEsol": 9.3, "LDA": 8.7, "HSE06": 12.1, "methods_agree_on_the_sign": "yes"}, "the antipolar orthorhombic (Pbca) phase's energy over the polar phase's, in meV per formula unit": {"r²SCAN+rVV10": -0.6, "r²SCAN": 0.2, "PBEsol": -0.3, "LDA": -1.0, "HSE06": 0.6, "methods_agree_on_the_sign": "too close to tell"}, "the tetragonal (P4₂/nmc) phase's energy over the polar phase's, in meV per formula unit": {"r²SCAN+rVV10": -7.8, "r²SCAN": -8.5, "PBEsol": -7.3, "LDA": -5.5, "HSE06": -8.4, "methods_agree_on_the_sign": "yes"}, "the polar phase's gap, in eV": {"r²SCAN+rVV10": -0.85, "r²SCAN": -0.83, "PBEsol": -0.74, "LDA": -0.77, "HSE06": -0.88, "methods_agree_on_the_sign": "yes"}, "the polar phase's last filled and first empty levels, in eV": {"HSE06": [0.04, -0.84]}}, "phases": {"polar orthorhombic (Pca2₁)": {"search": "PET-MAD relaxed 51 starts, of which 51 kept this phase, and r²SCAN+rVV10 refined 2.", "r²SCAN+rVV10": {"a_b_c_A": [5.284, 5.078, 5.099], "volume_per_cation_site_A3": 34.21, "by_element": {"La": {"coordination": 6.8, "bond_A": 2.369, "bader_charge_e": 2.15}, "Zr": {"coordination": 6.7, "bond_A": 2.147, "bader_charge_e": 2.69}, "Nb": {"coordination": 6.3, "bond_A": 2.044, "bader_charge_e": 2.87}, "O": {"coordination": 3.3, "bond_A": 2.144, "bader_charge_e": -1.34}}, "mean_anion_shifts_from_fluorite_A": {"tetragonal_along_a": 0.359, "polar_along_c": 0.284, "antipolar_along_c": 0.277}, "rms_shift_from_the_pure_phase_A": 0.08}, "r²SCAN": {"a_b_c_A": [5.302, 5.089, 5.115]}, "PBEsol": {"a_b_c_A": [5.269, 5.067, 5.087]}, "LDA": {"a_b_c_A": [5.224, 5.033, 5.047]}, "gap_eV": {"r²SCAN+rVV10": 3.55, "r²SCAN": 3.57, "PBEsol": 3.13, "LDA": 3.13, "HSE06": 4.64}}, "monoclinic (P2₁/c)": {"search": "PET-MAD relaxed 51 starts, of which 51 kept this phase, and r²SCAN+rVV10 refined 2.", "r²SCAN+rVV10": {"a_b_c_A": [5.287, 5.14, 5.247], "angles_deg": [90.0, 90.0, 98.9], "volume_per_cation_site_A3": 35.22, "by_element": {"La": {"coordination": 6.7, "bond_A": 2.355, "bader_charge_e": 2.14}, "Zr": {"coordination": 6.7, "bond_A": 2.144, "bader_charge_e": 2.68}, "Nb": {"coordination": 6.4, "bond_A": 2.046, "bader_charge_e": 2.87}, "O": {"coordination": 3.4, "bond_A": 2.143, "bader_charge_e": -1.33}}}, "r²SCAN": {"a_b_c_A": [5.337, 5.168, 5.24], "angles_deg": [90.0, 90.0, 99.2]}, "PBEsol": {"a_b_c_A": [5.3, 5.142, 5.225], "angles_deg": [90.0, 90.0, 99.4]}, "LDA": {"a_b_c_A": [5.237, 5.097, 5.196], "angles_deg": [90.0, 90.0, 99.2]}, "gap_eV": {"r²SCAN+rVV10": 3.52, "r²SCAN": 3.47, "PBEsol": 3.07, "LDA": 3.11, "HSE06": 4.6}, "last_filled_and_first_empty_levels'_shifts_from_the_polar_phase_eV": {"HSE06": [-0.04, -0.08]}}, "antipolar orthorhombic (Pbca)": {"search": "PET-MAD relaxed 51 starts, of which 51 kept this phase, and r²SCAN+rVV10 refined 2.", "r²SCAN+rVV10": {"a_b_c_A": [5.269, 5.049, 5.098], "volume_per_cation_site_A3": 33.91, "by_element": {"La": {"coordination": 6.9, "bond_A": 2.375, "bader_charge_e": 2.15}, "Zr": {"coordination": 6.8, "bond_A": 2.15, "bader_charge_e": 2.69}, "Nb": {"coordination": 6.6, "bond_A": 2.049, "bader_charge_e": 2.88}, "O": {"coordination": 3.4, "bond_A": 2.147, "bader_charge_e": -1.34}}}, "r²SCAN": {"a_b_c_A": [5.279, 5.062, 5.113]}, "PBEsol": {"a_b_c_A": [5.257, 5.038, 5.086]}, "LDA": {"a_b_c_A": [5.219, 5.003, 5.044]}, "gap_eV": {"r²SCAN+rVV10": 3.57, "r²SCAN": 3.57, "PBEsol": 3.15, "LDA": 3.16, "HSE06": 4.67}, "last_filled_and_first_empty_levels'_shifts_from_the_polar_phase_eV": {"HSE06": [-0.06, -0.03]}}, "tetragonal (P4₂/nmc)": {"search": "PET-MAD relaxed 51 starts, of which 51 kept this phase, and r²SCAN+rVV10 refined 3.", "r²SCAN+rVV10": {"a_b_c_A": [5.223, 5.102, 5.095], "volume_per_cation_site_A3": 33.94, "by_element": {"La": {"coordination": 7.8, "bond_A": 2.398, "bader_charge_e": 2.15}, "Zr": {"coordination": 6.6, "bond_A": 2.153, "bader_charge_e": 2.7}, "Nb": {"coordination": 4.2, "bond_A": 1.913, "bader_charge_e": 2.83}, "O": {"coordination": 3.2, "bond_A": 2.149, "bader_charge_e": -1.34}}, "rms_shift_from_the_pure_phase_A": 0.1, "share_of_Hf_and_Zr_with_eight_bonds_of_those_that_vacancies_allow": 1}, "r²SCAN": {"a_b_c_A": [5.252, 5.112, 5.107]}, "PBEsol": {"a_b_c_A": [5.198, 5.09, 5.082]}, "LDA": {"a_b_c_A": [5.126, 5.054, 5.044]}, "gap_eV": {"r²SCAN+rVV10": 3.83, "r²SCAN": 3.85, "PBEsol": 3.41, "LDA": 3.36, "HSE06": 4.94}, "last_filled_and_first_empty_levels'_shifts_from_the_polar_phase_eV": {"HSE06": [-0.15, 0.15]}}, "non-polar orthorhombic (Pbcn)": {"search": "PET-MAD relaxed 51 starts, of which 50 kept this phase, and r²SCAN+rVV10 refined 2.", "not_found": "In r²SCAN+rVV10 it relaxed to a structure nearer to the tetragonal phase. It ended 0.10 Å rms from the pure tetragonal phase, with 0 atoms over 0.7 Å from its sites, and 5% of the way to the monoclinic phase. That end lies at +19.0 meV per formula unit from the polar phase."}}, "r²SCAN+rVV10_structure_of_the_polar_phase": {"cell_A": [[10.568, 0.0, 0.0], [0.0, 10.156, 0.0], [0.0, 0.0, 10.199]], "fractional_positions": {"La": "0.0068 0.0013 0.0030", "Zr": "0.0164 0.0086 0.5007; 0.9852 0.2454 0.2535; 0.9861 0.2418 0.7504; 0.0147 0.5084 0.9997; 0.0163 0.5093 0.4991; 0.9830 0.7417 0.2540; 0.9841 0.7377 0.7458; 0.2372 0.0109 0.2538; 0.2361 0.0079 0.7476; 0.2635 0.2397 0.9961; 0.2651 0.2425 0.5011; 0.2349 0.5078 0.7513; 0.2699 0.7412 0.9977; 0.2661 0.7425 0.5009; 0.5152 0.0083 0.0010; 0.5158 0.0075 0.4998; 0.4874 0.2428 0.2524; 0.4848 0.2402 0.7509; 0.5153 0.5077 0.9989; 0.5155 0.5067 0.5003; 0.4846 0.7432 0.2480; 0.4862 0.7410 0.7485; 0.7353 0.0115 0.2495; 0.7340 0.0086 0.7497; 0.7628 0.2457 0.0020; 0.7667 0.2417 0.5021; 0.7336 0.5112 0.2505; 0.7343 0.5068 0.7472; 0.7651 0.7372 0.9955; 0.7638 0.7430 0.5007", "Nb": "0.2342 0.5102 0.2482", "O": "0.1401 0.1544 0.1346; 0.1163 0.1457 0.3786; 0.1344 0.1428 0.6237; 0.1272 0.1539 0.8688; 0.0703 0.4188 0.1891; 0.1875 0.4127 0.4212; 0.0688 0.4085 0.6759; 0.1844 0.4120 0.9328; 0.1420 0.6403 0.1291; 0.1169 0.6431 0.3745; 0.1362 0.6417 0.6243; 0.1160 0.6412 0.8753; 0.0766 0.9054 0.2050; 0.1892 0.9139 0.4404; 0.0659 0.9092 0.6828; 0.1958 0.9019 0.9205; 0.3851 0.1148 0.1268; 0.3672 0.1082 0.3775; 0.3853 0.1071 0.6253; 0.3679 0.1031 0.8761; 0.3143 0.3564 0.1864; 0.4344 0.3398 0.4317; 0.3162 0.3402 0.6802; 0.4313 0.3408 0.9306; 0.3829 0.6035 0.1275; 0.3591 0.6032 0.3702; 0.3852 0.6055 0.6232; 0.3683 0.6054 0.8741; 0.3219 0.8452 0.1755; 0.4343 0.8387 0.4278; 0.3203 0.8392 0.6785; 0.4412 0.8360 0.9312; 0.6322 0.1457 0.1262; 0.6159 0.1445 0.3759; 0.6350 0.1432 0.6255; 0.6115 0.1427 0.8765; 0.5666 0.4087 0.1781; 0.6838 0.4089 0.4292; 0.5663 0.4076 0.6784; 0.6803 0.4089 0.9276; 0.6331 0.6442 0.1258; 0.6120 0.6433 0.3761; 0.6342 0.6427 0.6250; 0.6175 0.6426 0.8742; 0.5693 0.9104 0.1809; 0.6838 0.9099 0.4285; 0.5668 0.9090 0.6777; 0.6865 0.9115 0.9305; 0.8738 0.1214 0.1369; 0.8670 0.1072 0.3794; 0.8863 0.1061 0.6264; 0.8543 0.1201 0.8690; 0.8208 0.3524 0.1784; 0.9348 0.3419 0.4313; 0.8187 0.3416 0.6782; 0.9381 0.3381 0.9349; 0.8852 0.6111 0.1240; 0.8641 0.6079 0.3747; 0.8840 0.6050 0.6221; 0.8655 0.5916 0.8731; 0.8247 0.8501 0.1706; 0.9337 0.8385 0.4327; 0.8153 0.8402 0.6772; 0.9266 0.8173 0.9178"}}, "run_times": ["one phase's search with PET-MAD, and its r²SCAN+rVV10 relaxations in our DFT code, 20 runs (96 atoms): 111 to 1,081 s each on 8 vCPUs (AMD EPYC, Intel Xeon).", "tighter r²SCAN+rVV10 relaxations of the phases in our DFT code, 12 runs (96 atoms): 42 to 446 s each on 8 vCPUs (AMD EPYC, Intel Xeon).", "r²SCAN+rVV10 single points in our DFT code, with a search for lower electronic states and Bader charges (96 atoms): 1,591 s on 8 vCPUs (Intel Xeon).", "the phases, bands and saddle relaxed again in r²SCAN, in our DFT code, with steps from PET-MAD (96 atoms): 1,891 s on 8 vCPUs (Intel Xeon).", "tighter r²SCAN relaxations of the phases in our DFT code (96 atoms): 214 s on 8 vCPUs (Intel Xeon).", "r²SCAN single points in our DFT code, with a search for lower electronic states (96 atoms): 865 s on 8 vCPUs (Intel Xeon).", "the phases, bands and saddle relaxed again in PBEsol, in our DFT code, with steps from PET-MAD (96 atoms): 1,619 s on 8 vCPUs (AMD EPYC).", "tighter PBEsol relaxations of the phases in our DFT code (96 atoms): 377 s on 8 vCPUs (Intel Xeon).", "PBEsol single points in our DFT code, with a search for lower electronic states (96 atoms): 129 s on 8 vCPUs (Intel Xeon).", "the phases, bands and saddle relaxed again in LDA, in our DFT code, with steps from PET-MAD (96 atoms): 3,454 s on 8 vCPUs (Intel Xeon).", "tighter LDA relaxations of the phases in our DFT code (96 atoms): 338 s on 8 vCPUs (Intel Xeon).", "LDA single points in our DFT code, with a search for lower electronic states (96 atoms): 135 s on 8 vCPUs (Intel Xeon).", "HSE06 single points in our DFT code, with a search for lower electronic states (96 atoms): 2,853 s on 16 vCPUs (Intel Xeon).", "r²SCAN+rVV10 single points in our DFT code, with a search for lower electronic states, 3 runs (96 atoms): 107 to 287 s each on 16 vCPUs (AMD EPYC, Intel Xeon, Intel Xeon 6975P-C).", "HSE06 single points in our DFT code, with a search for lower electronic states (96 atoms): 75 s on one H100."]}